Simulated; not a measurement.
{"guest": "O", "face": "RuAl(110)", "about": "O on the face and between the atoms under it. That bears on whether it gathers at the face of a growing film of RuAl, or is buried in it. The face was cut from the crystal with a = 2.99 Å, with Al and Ru outermost. In r²SCAN+rVV10 a thinner clean slab has a lower magnetic state, which isn't used.", "coverage": "1 O atom in the cell, or 1.3 on each nm²", "method": "Plane-wave PAW DFT in VASP 6.6.1, with its usual datasets at 450 eV. rev-vdW-DF2 made the structures, from the proposals of the learned potential PET-MAD. RPBE, BEEF-vdW and r²SCAN+rVV10 are single points on those, with all lengths scaled to each one's own lattice. The face is an ideal one, in a small cell with no other defect, and energies are electronic unless they say otherwise. The slab is Al36Ru36, 10.6 Å thick with its lowest 24 atoms held, in a cell of 0.76 nm² by 24.1 Å. Its k-mesh is 3×3 for structures and 4×4 shifted for energies, which are extrapolated from a Gaussian smearing of 0.2 eV, and have a dipole correction. The slab's runs have no spin, and each state was tested for a magnet from one start in rev-vdW-DF2. Against rev-vdW-DF2's, lengths are +1.0% in RPBE, +0.6% in BEEF-vdW, -0.4% in r²SCAN+rVV10. A depth is measured from the surface that a ball of radius 4 Å traces as it rolls over the film's nuclei. An atom is on the face where that is negative, shallow down to 2.15 Å, and deep from there to 4.3 Å.", "search": "PET-MAD relaxed 145 starts of the atom, on the face and under it, and found 7 minima that leave the other atoms on their sites. DFT relaxed the lowest few of each zone, and also started in up to three shallow holes where PET-MAD has no minimum. A zone's state is the lowest that ended there. Any structure in which whole planes of the film had slid was set aside, even if lower, since these values are for the unfaulted film. PET-MAD then tried 0 bands between near minima, and 0 pushes of the atom. A top is the highest saddle that DFT converged on the lowest route that was found between two states, and was followed down on both sides. A route may begin at any site on the face whose depth is less than −0.8 Å, since moves along the face are taken to be easier. A lower state or route may exist, and a hop this near the face needn't have the bulk's barrier.", "known_errors": ["Our check against measurements, mostly quoted ones, had only lone atoms in pure metals, with no halogen and only two on a lattice site. It added the interstitials' zero-point energies. For the deepest H's energy against the enthalpy of solution in the bulk, in 14 cases (H), rev-vdW-DF2 was off by a mean 0.11 eV (24% of their mean size), and by 21% in the changes between them, which met our mark. The first figure is 42% in RPBE, 52% in BEEF-vdW and 23% in r²SCAN+rVV10. For the face's state against the deepest, beside the enthalpy of segregation, in 15 cases (C, S, Si and H), rev-vdW-DF2 was off by a mean 0.29 eV (23% of their mean size), and by 56% in the changes between them, which missed our mark. The first figure is 25% in RPBE, 25% in BEEF-vdW and 30% in r²SCAN+rVV10. Those on a lattice site were off by 0.70 eV (50%) and 0.75 eV (79%), against measurements that we had marked beforehand as weak.", "For the barriers against measured ones, most of which are of diffusion in the bulk and were set beside the inner hop's, in 15 cases (C, H, N and O), rev-vdW-DF2 was off by a mean 0.24 eV (18% of their mean size), and by 34% in the changes between them, which missed our mark. The first figure is 17% in RPBE, 19% in BEEF-vdW and 19% in r²SCAN+rVV10.", "In random samples, the differences between a case's states and tops moved by a mean 0.01 eV (1% of their mean size) and at most 0.10 eV, in 174 cases, with two more k-points each way in rev-vdW-DF2. Lone atoms' formation energies then moved by a mean 0.01 eV (1% of their mean size) and at most 0.14 eV, in 171 cases. The Bader charges' grid wasn't tested.", "Our DFT code, a second code with its own datasets, differed on the energies between states and tops by a mean 0.02 eV (1% of their mean size) and at most 0.14 eV, in 122 cases, and in r²SCAN+rVV10 by a mean 0.02 eV (1% of their mean size) and at most 0.15 eV, in 122 cases. It didn't repeat the formation energies.", "On lattice sites, a larger slab moved those differences in rev-vdW-DF2 by a mean 0.11 eV (13% of their mean size) and at most 0.53 eV, in 18 cases, and the formation energies by a mean 0.09 eV (5% of their mean size) and at most 0.59 eV, in 20 cases.", "Between the atoms, a larger slab moved those differences in rev-vdW-DF2 by a mean 0.08 eV (4% of their mean size) and at most 0.37 eV, in 9 cases, and the formation energies by a mean 0.05 eV (4% of their mean size) and at most 0.20 eV, in 9 cases.", "With three times the starts, on the same potential, 1 of 119 states and 1 of 15 tops were new or over 0.05 eV lower."], "states": {"on the face": {"formation_energy_eV": {"from": "H2O less H2, in the gas", "rev-vdW-DF2": -0.83, "RPBE": -0.41, "BEEF-vdW": -0.63, "r²SCAN+rVV10": -0.86, "range": "0.45 eV, 66% of their mean size", "signs": "agree"}, "in_rev-vdW-DF2": {"depth_Å": -1.38, "height_over_the_clean_face's_outermost_atoms_Å": 1.09, "nearest_neighbours_Å": {"Al": [1.8], "Ru": [2.03, 2.03]}, "bader_charge_e": -1.15, "largest_move_of_a_film_atom_Å": 0.22, "strain_energy_of_the_film_without_its_guests_on_the_structures_mesh_eV": 0.2, "wavenumbers_cm-1": "352 418 497", "it_and_its_neighbours_Å": "O 0.00 0.00 1.09; Al 1.38 0.50 0.05; Ru -0.34 -1.69 0.02; Ru -1.35 1.08 0.02"}}, "shallow": {"formation_energy_eV": {"from": "H2O less H2, in the gas", "rev-vdW-DF2": 1.22, "RPBE": 1.93, "BEEF-vdW": 1.56, "r²SCAN+rVV10": 1.33, "range": "0.71 eV, 47% of their mean size", "signs": "agree"}, "energy_over_that_on_the_face_eV": {"rev-vdW-DF2": 2.05, "RPBE": 2.33, "BEEF-vdW": 2.2, "r²SCAN+rVV10": 2.19, "range": "0.28 eV, 13% of their mean size", "signs": "agree"}, "in_rev-vdW-DF2": {"depth_Å": 0.68, "height_over_the_clean_face's_outermost_atoms_Å": -0.87, "nearest_neighbours_Å": {"Al": [1.84, 1.85], "Ru": [2.19, 2.2, 2.22, 2.25]}, "bader_charge_e": -1.42, "largest_move_of_a_film_atom_Å": 0.53, "strain_energy_of_the_film_without_its_guests_on_the_structures_mesh_eV": 1.1, "wavenumbers_cm-1": "276 333 543", "it_and_its_neighbours_Å": "O 0.00 0.00 -0.87; Al 1.12 0.42 -2.27; Al -1.21 -0.38 0.48; Ru 0.43 1.95 0.03; Ru 1.57 -1.25 0.02; Ru -0.51 -1.78 -2.09; Ru -1.54 1.10 -2.09"}}, "deep": {"formation_energy_eV": {"from": "H2O less H2, in the gas", "rev-vdW-DF2": 1.33, "RPBE": 1.97, "BEEF-vdW": 1.6, "r²SCAN+rVV10": 1.28, "range": "0.69 eV, 45% of their mean size", "signs": "agree"}, "energy_over_that_on_the_face_eV": {"rev-vdW-DF2": 2.15, "RPBE": 2.37, "BEEF-vdW": 2.24, "r²SCAN+rVV10": 2.15, "range": "0.22 eV, 10% of their mean size", "signs": "agree"}, "in_rev-vdW-DF2": {"depth_Å": 3.92, "height_over_the_clean_face's_outermost_atoms_Å": -4.16, "nearest_neighbours_Å": {"Al": [1.82, 1.82], "Ru": [2.16, 2.16, 2.16, 2.21]}, "bader_charge_e": -1.39, "largest_move_of_a_film_atom_Å": 0.32, "strain_energy_of_the_film_without_its_guests_on_the_structures_mesh_eV": 1.11, "wavenumbers_cm-1": "352 397 622", "it_and_its_neighbours_Å": "O 0.00 0.00 -4.16; Al -0.61 1.71 -4.19; Al 0.61 -1.71 -4.19; Ru -2.03 -0.72 -4.18; Ru 2.03 0.72 -4.18; Ru 0.00 0.00 -2.00; Ru 0.00 0.00 -6.37"}}}, "barriers": {"rates": "By transition-state theory for one atom, at kT/h over the highest in free energy of the top and the two states, with no tunnelling or count of equivalent paths. Only that atom vibrates, harmonically and as in rev-vdW-DF2, with modes under 50 cm⁻¹ raised to that. At a top it has the two modes across its own motion.", "°C": [200, 300, 400], "from the face to the shallow state": {"route": "PET-MAD had no route, so DFT searched from the straight line between the buried state and a near site on the face.", "inward": {"barrier_eV": {"rev-vdW-DF2": 2.05, "RPBE": 2.33, "BEEF-vdW": 2.2, "r²SCAN+rVV10": 2.23, "range": "0.28 eV, 13% of their mean size"}, "rev-vdW-DF2_zero_point_change_to_the_top_eV": -0.02, "rev-vdW-DF2_prefactor_at_300_°C_per_s": "7.8e+12", "log10_rate_constant_per_s": {"rev-vdW-DF2": [-8.8, -5.0, -2.3], "RPBE": [-11.7, -7.3, -4.1], "BEEF-vdW": [-10.2, -6.1, -3.2], "r²SCAN+rVV10": [-10.6, -6.5, -3.6], "range": [2.9, 2.3, 1.8]}}, "outward": {"barrier_eV": {"rev-vdW-DF2": 0.0, "RPBE": 0.0, "BEEF-vdW": 0.0, "r²SCAN+rVV10": 0.03, "range": "0.03 eV, of values near zero"}, "rev-vdW-DF2_zero_point_change_to_the_top_eV": -0.02, "rev-vdW-DF2_prefactor_at_300_°C_per_s": "6.1e+12", "log10_rate_constant_per_s": {"rev-vdW-DF2": [12.9, 12.9, 12.9], "RPBE": [13.0, 13.1, 13.1], "BEEF-vdW": [13.0, 13.1, 13.1], "r²SCAN+rVV10": [12.6, 12.6, 12.7], "range": [0.4, 0.5, 0.4]}}, "top_in_rev-vdW-DF2": {"depth_Å": 0.37, "height_over_the_clean_face's_outermost_atoms_Å": -0.67, "nearest_neighbours_Å": {"Al": [1.83, 1.86], "Ru": [2.13, 2.18]}, "bader_charge_e": -1.44, "largest_move_of_a_film_atom_Å": 0.45, "strain_energy_of_the_film_without_its_guests_on_the_structures_mesh_eV": 1.28, "wavenumbers_cm-1": "326 545", "it_and_its_neighbours_Å": "O 0.00 0.00 -0.67; Al -1.46 -0.36 0.37; Al 0.87 0.45 -2.25; Ru 1.47 -1.36 0.06; Ru 0.22 2.06 0.02"}, "minima_on_its_two_sides_in_rev-vdW-DF2": {"outer": {"is": "on the face", "depth_Å": -1.38, "eV_against_the_top_on_the_structures_mesh": -2.09}, "inner": {"is": "shallow", "depth_Å": 0.67, "eV_against_the_top_on_the_structures_mesh": -0.02}}}, "from the shallow state to the deep state": "Unknown, which doesn't show that it's high. The search with the potential found no route."}, "run_times": ["rev-vdW-DF2 single points on a crystal at several volumes in VASP (2 atoms): 379 s on 16 vCPUs (AMD EPYC).", "RPBE single points on a crystal at several volumes in VASP (2 atoms): 29 s on 16 vCPUs (AMD EPYC).", "BEEF-vdW single points on a crystal at several volumes in VASP (2 atoms): 378 s on 16 vCPUs (AMD EPYC).", "r²SCAN+rVV10 single points on a crystal at several volumes in VASP (2 atoms): 96 s on 16 vCPUs (AMD EPYC).", "a search with the learned potential PET-MAD, 4 runs (72 to 73 atoms): 30 to 158 s each on 16 vCPUs (AMD EPYC, Intel Xeon).", "rev-vdW-DF2 relaxation of a slab in VASP, with the learned potential PET-MAD choosing the steps, 11 runs (72 to 73 atoms): 670 to 4,115 s each on 16 vCPUs (AMD EPYC, Intel Xeon).", "rev-vdW-DF2 single point on a slab in VASP, with Bader's charges by critic2, 7 runs (72 to 73 atoms): 677 to 973 s each on 16 vCPUs (AMD EPYC, Intel Xeon).", "RPBE, BEEF-vdW and r²SCAN+rVV10 single points on a slab in VASP, 5 runs (72 to 73 atoms): 2,503 to 8,687 s each on 16 vCPUs (AMD EPYC, Intel Xeon).", "rev-vdW-DF2 test for spin in VASP (72 atoms): 2,730 s on 16 vCPUs (Intel Xeon).", "rev-vdW-DF2 test for spin, force constants of a guest, and single point without it in VASP, 4 runs (73 atoms): 3,346 to 5,014 s each on 16 vCPUs (AMD EPYC, Intel Xeon).", "rev-vdW-DF2 band between two minima in VASP, with the learned potential PET-MAD choosing the steps (73 atoms): 5,395 s on 32 vCPUs (Intel Xeon).", "rev-vdW-DF2 relaxation of a molecule, and its single points in four functionals, in VASP, 2 runs (2 to 3 atoms): 132 to 209 s each on 16 vCPUs (AMD EPYC)."]}